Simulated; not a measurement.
{"formula": "MnSnO4", "space_group": "I4_1md", "property": "Mössbauer parameters", "of": {"nucleus": "119Sn"}, "method": {"name": "r²SCAN", "program": "dft", "known_error": "In our tests its isomer shifts missed 27 measured ones by 0.12 mm/s on average, and its splittings were typically a quarter off, and too large for tin(II)."}, "notes": ["The parameters are for atoms at rest. Velocities are for the γ ray of 23.87 keV. They are calculated without the U, on the structure and in the magnetic order that r²SCAN+U gave. The splitting has the sign of eQVzz, for the excited level's tabulated quadrupole moment Q of −132 mb (Stone, IAEA, INDC(NDS)-0833, 2021).", "The hyperfine field rests on the calculated magnetic order, leaves out its orbital and dipolar parts, and isn't given as a value. At Sb in Pd₂MnSb it was 15% too large (Phys. Rev. C 13, OSTI 7362589).", "The isomer shift is against CaSnO₃ or SnO₂, from the density at the nucleus by a straight line that is fitted to the measured shifts of 27 sites. How well it ranks similar crystals hasn't been tested.", "Spin–orbit coupling is left out, which can move the gradients at and beside Sn. In our tests it moved some heavy elements' by next to nothing, and Bi's in Bi₂Se₃ by over half.", "The gradients are those of the magnetic state, whose order, uneven filling of the orbitals or slight distortion can give a site a gradient or an asymmetry that the structure's symmetry forbids.", "The remaining notes are on the crystal's structure and ground state.", "In our tests on oxides, the gap in r²SCAN with a U missed measured ones by 0.5 eV on average, and was about as often too wide as too narrow.", "r²SCAN+U can choose the wrong magnetic order, or give one to a crystal that really has none."], "structure": {"cell": {"a": 6.478, "c": 6.119}, "sites": [["Mn", "4a", 0, 0, 0], ["Sn", "4a", 0, 0, 0.4963], ["O", "8b", 0, 0.303, 0.0107], ["O", "8b", 0, 0.3102, 0.4804]], "relaxed_in": "r²SCAN+U (U = 1.7 eV on Mn)", "starting_structure": "a calculated one from the Alexandria database"}, "values": {"sites": {"Sn": {"isomer_shift_mm_per_s": 0.08, "quadrupole_splitting_mm_per_s": -0.7, "Vzz_1e21_V_per_m2": 8.48, "asymmetry": 0.13, "Vzz_axis": "at right angles to c", "contact_hyperfine_field_T": null}}}, "ground_state": {"method": "r²SCAN+U", "program": "dft", "energy_above_hull_meV_per_atom": 65, "magnetic_order": "antiferromagnetic"}, "notes_on_the_results": {"notes": ["At Sn the calculation gives a contact hyperfine field of size 1.7 to 3.0 T.", "By Löwdin's projections, Sn's valence shell holds 0.80 s and 1.45 p electrons, of which the p orbital along the axis of Vzz holds 0.46 electrons, and the two across it 0.49 each on average. These counts move charge from anions to cations, so they compare only between sites with like neighbours, and to about 0.03 electron. In our tests an imbalance of under 0.2 electron followed the gradient poorly. In a few test crystals an s electron was worth about +3.6 mm/s of shift, and a p electron −0.4.", "The remaining notes are on the crystal's structure and ground state.", "The crystal lies 65 meV per atom above another structure of this formula, one from our own calculations in space group Pbcn."]}, "run_times": {"this_property": ["r²SCAN single point (24 atoms, 32 k-points, spin-polarised): 26 s on 4 vCPUs (AMD EPYC).", "r²SCAN single point (24 atoms, 144 k-points, spin-polarised): 27 s on 16 vCPUs (AMD EPYC).", "r²SCAN single point with electric field gradients (24 atoms, 144 k-points, spin-polarised): 42 s on 16 vCPUs (AMD EPYC).", "r²SCAN single point (24 atoms, 144 k-points, spin-polarised): 55 s on 16 vCPUs (AMD EPYC).", "Together these used 35 vCPU-minutes."]}}